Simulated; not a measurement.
{"formula": "Cu2MgSiS4", "space_group": "Pmn2_1", "property": "band gap under pressure", "method": {"name": "r²SCAN, from cells of slightly less and more volume with the shape and atoms relaxed, at 0 K", "program": "dft", "known_error": "In our tests of r²SCAN on nine mostly stiff crystals without moments, the gap's dE/d ln V was on average 1.0 eV from the measured one and its dE/dP 7 meV per GPa, though a soft crystal's error per GPa can be many times that."}, "notes": ["The remaining notes are on the crystal's structure and ground state.", "r²SCAN puts Cu's and Ag's filled d levels too high, so such a compound's gap is typically 0.6 to 1.1 eV too narrow, and can close."], "structure": {"cell": {"a": 7.543, "b": 6.405, "c": 6.17}, "sites": [["Cu", "4b", 0.2479, 0.1767, 0], ["Mg", "2a", 0, 0.3438, 0.4894], ["Si", "2a", 0, 0.6782, 0.9919], ["S", "2a", 0, 0.3589, 0.8887], ["S", "2a", 0, 0.6953, 0.3389], ["S", "4b", 0.2284, 0.8381, 0.8691]], "relaxed_in": "r²SCAN", "starting_structure": "a measured one from the Crystallography Open Database"}, "values": {"gap_slope_with_pressure_meV_per_GPa": 66.7, "gap_slope_with_log_volume_eV": -5.33, "least_direct_gap_slope_with_log_volume_eV": -5.33, "hydrostatic_bulk_modulus_GPa": 79.9}, "ground_state": {"method": "r²SCAN", "program": "dft", "energy_above_hull_meV_per_atom": 2, "band_gap_eV": 2.22, "magnetic_order": "none"}, "notes_on_the_results": {"notes": ["With 2% less and more volume (steps of 0.02 in ln V), and the shape and atoms relaxed, the pressure changes by +1.67 and −1.52 GPa, which is a bulk modulus of 79.9 GPa. Each 1% of volume changes a by 0.32%, b by 0.38% and c by 0.30%.", "The r²SCAN gap changes by +106 meV when squeezed and by −107 meV when stretched, so dE/d ln V is −5.33 eV and dE/dP is 66.7 meV per GPa.", "The gap stays direct, so the least direct gap has nearly the same slope."]}, "run_times": {"this_property": ["r²SCAN relaxation in a fixed cell, 6 runs (16 atoms, 150 k-points): from 27 s to 60 s (both of those: 3 steps) on 16 vCPUs (AMD EPYC), summing to 4.3 min.", "r²SCAN single point with band energies, 3 runs (16 atoms, 36 k-points, bands at 47 k-points): 8 to 25 s each on 16 vCPUs (AMD EPYC), summing to 41 s.", "Together these used 80 vCPU-minutes."]}}